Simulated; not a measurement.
{"formula": "NiSb2F8·6H2O", "space_group": "P2_1/c", "property": "Mössbauer parameters", "of": {"nucleus": "121Sb"}, "method": {"name": "r²SCAN+rVV10", "program": "dft", "known_error": "In our tests its isomer shifts missed 16 measured ones by 0.5 mm/s on average, and its quadrupole couplings missed 83 measured ones of various elements, three of them Sb's, by 10% in the median."}, "notes": ["The parameters are for atoms at rest. Velocities are for the γ ray of 37.13 keV. They are calculated without the U, on the structure and in the magnetic order that r²SCAN+U+rVV10 gave. The coupling is eQVzz, for the ground level's tabulated quadrupole moment Q of −543 mb (Stone, IAEA, INDC(NDS)-0833, 2021).", "The hyperfine field rests on the calculated magnetic order, leaves out its orbital and dipolar parts, and isn't given as a value. At Sb in Pd₂MnSb it was 15% too large (Phys. Rev. C 13, OSTI 7362589).", "The isomer shift is against InSb, from the density at the nucleus by a straight line that is fitted to the measured shifts of 16 sites. In our tests that line put InSb itself at +0.47 mm/s, and not at zero. How well it ranks similar crystals hasn't been tested.", "Spin–orbit coupling is left out, which can move the gradients at and beside Sb. In our tests it moved some heavy elements' by next to nothing, and Bi's in Bi₂Se₃ by over half.", "The gradients are those of the magnetic state, whose order, uneven filling of the orbitals or slight distortion can give a site a gradient or an asymmetry that the structure's symmetry forbids.", "The remaining notes are on the crystal's structure and ground state.", "In our tests on five chlorides and bromides, the gap in r²SCAN with a U was up to 1.5 eV too narrow. We have tested no fluoride, whose gap may be several eV too narrow.", "r²SCAN+U+rVV10 can choose the wrong magnetic order, or give one to a crystal that really has none."], "caution": "The crystal's structure or ground state is in some doubt; see the notes after the results.", "values": {"sites": {"Sb": {"isomer_shift_mm_per_s": -6.47, "quadrupole_coupling_mm_per_s": 15.65, "Vzz_1e21_V_per_m2": -35.7, "asymmetry": 0.05, "Vzz_axis": "along a", "contact_hyperfine_field_T": null}}}, "structure": {"cell": {"a": 4.841, "b": 17.904, "c": 7.407, "beta": 117.7}, "sites": [["Ni", "2a", 0, 0, 0], ["Sb", "4e", 0.3426, 0.2131, 0.4583], ["O", "4e", 0.051, 0.0692, 0.795], ["O", "4e", 0.1468, 0.5865, 0.3845], ["O", "4e", 0.4505, 0.0218, 0.2276], ["H", "4e", 0.1514, 0.5878, 0.8075], ["H", "4e", 0.1877, 0.113, 0.8364], ["H", "4e", 0.2621, 0.6275, 0.4757], ["H", "4e", 0.2882, 0.5664, 0.3347], ["H", "4e", 0.4327, 0.0548, 0.3286], ["H", "4e", 0.4497, 0.0235, 0.6965], ["F", "4e", 0.2092, 0.7178, 0.8704], ["F", "4e", 0.4159, 0.1809, 0.229], ["F", "4e", 0.435, 0.1843, 0.8594], ["F", "4e", 0.4513, 0.0969, 0.5311]], "relaxed_in": "r²SCAN+U+rVV10 (U = 2.4 eV on Ni)", "starting_structure": "a calculated one from the Materials Project"}, "ground_state": {"method": "r²SCAN+U+rVV10", "program": "dft", "energy_above_hull_meV_per_atom": 0, "magnetic_order": "ferromagnetic", "kind_of_order_is_decided_in_this_method": false}, "notes_on_the_results": {"notes": ["At Sb the calculation gives a contact hyperfine field of +0.2 T, counted as positive along the crystal's net spin moment.", "By Löwdin's projections, Sb's valence shell holds 1.79 s and 1.50 p electrons, of which the p orbital along the axis of Vzz holds 0.67 electrons, and the two across it 0.42 each on average. These counts move charge from anions to cations, so they compare only between sites with like neighbours, and to about 0.03 electron. In our tests such counts followed large changes of a gradient, but not always those of about 10%. In a few test crystals an s electron was worth about −19 mm/s of shift, and a p electron +1.", "The remaining notes are on the crystal's structure and ground state.", "The magnetic order is undecided, since the lowest states are too close to rank with confidence."]}, "run_times": {"this_property": ["r²SCAN+rVV10 single point, 2 runs (58 atoms, spin-polarised): 9 s (18 k-points) and 25 s (80 k-points) on 16 vCPUs (AMD EPYC).", "r²SCAN+rVV10 single point with electric field gradients (58 atoms, 80 k-points, spin-polarised): 65 s on 16 vCPUs (AMD EPYC).", "r²SCAN+rVV10 single point (58 atoms, 80 k-points, spin-polarised): 2.8 min on 16 vCPUs (Intel Xeon).", "Together these used 72 vCPU-minutes."]}}